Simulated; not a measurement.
{"formula": "CsAgZnCl5", "space_group": "C2/c", "property": "effective masses", "method": {"name": "r²SCAN+rVV10 without spin–orbit coupling or phonons, as the bare bands' conductivity masses, averaged over each edge's carriers at 300 K", "program": "The DFT code and BoltzTraP2 26.3.1", "known_error": "We have no test on magnets, whose masses depend strongly on the functional."}, "notes": ["A carrier's mass is the harmonic mean over directions.", "The distance to the next band is the least at one k-point, among the states within 0.1 eV of the edge.", "The moments are held in their order, which a real crystal may have lost at 300 K. Another order, even of nearly the same energy, can halve or double a heavy mass.", "Values are capped at 50 mₑ. A heavier mass is only rough, and the interpolation's noise can make it far too light.", "Coordinates of k are in the reciprocal axes of the conventional cell.", "The remaining notes are on the crystal's structure and ground state.", "r²SCAN+rVV10 can choose the wrong magnetic order, or give one to a crystal that really has none."], "caution": "Some of these results are doubtful; see the notes after them.", "structure": {"cell": {"a": 9.203, "b": 11.835, "c": 8.988, "beta": 109.88}, "sites": [["Cs", "4e", 0, 0.3596, 0.25], ["Ag", "4a", 0, 0, 0], ["Zn", "4e", 0, 0.7031, 0.25], ["Cl", "4e", 0, 0.0685, 0.25], ["Cl", "8f", 0.1128, 0.1857, 0.6076], ["Cl", "8f", 0.1786, 0.3985, 0.9332]], "relaxed_in": "r²SCAN+rVV10", "starting_structure": "a calculated one from the Alexandria database"}, "values": {"electron_mass_mₑ": 1.1, "electron_masses_by_direction_mₑ": {"along c": 0.38, "along b": 38, "normal to the bc plane": "over 50"}, "electron_density_of_states_mass_mₑ": 4.6, "effective_density_of_conduction_states_at_300_K_per_cm3": 2.4e+20, "conduction_bottom_at": "zone-boundary point k = (0, 0, 0.5)", "distance_to_the_next_conduction_band_of_its_spin_eV": 4.34, "hole_mass_mₑ": 1.3, "hole_masses_by_direction_mₑ": {"along c": 0.45, "along b": 33, "normal to the bc plane": "over 50"}, "hole_density_of_states_mass_mₑ": 4.2, "effective_density_of_valence_states_at_300_K_per_cm3": 2.2e+20, "valence_top_at": "zone-boundary point k = (0, 1, 0.5)", "distance_to_the_next_valence_band_of_its_spin_eV": 0.41}, "ground_state": {"method": "r²SCAN+rVV10", "program": "dft", "energy_above_hull_meV_per_atom": 59, "magnetic_order": "antiferromagnetic"}, "notes_on_the_results": {"notes": ["Electrons, whose edge lies at the zone-boundary point k = (0, 0, 0.5): 0.38 mₑ along c, 37.6 along b and 65 normal to the bc plane, with a harmonic mean of 1.13. Their density-of-states mass, with all bands and valleys, is 4.56 mₑ. At the edge's own wavevector, the next band of its spin lies 4.79 eV higher. Among the states within 0.1 eV of the edge, that vertical distance falls to about 4.34 eV.", "Holes, whose edge lies at the zone-boundary point k = (0, 1, 0.5): 0.45 mₑ along c, 32.6 along b and 61 normal to the bc plane, with a harmonic mean of 1.31. Their density-of-states mass, with all bands and valleys, is 4.23 mₑ. At the edge's own wavevector, the next band of its spin lies 0.67 eV lower. Among the states within 0.1 eV of the edge, that vertical distance falls to about 0.41 eV.", "The gap of these bands, 0.36 eV, is well under HSE06's, 1.36, so their edges may be other states than the real ones, or have other shapes.", "The remaining notes are on the crystal's structure and ground state.", "In r²SCAN+rVV10, a gap as narrow as this crystal's is often half the real one, or less."]}, "run_times": {"this_property": ["r²SCAN+rVV10 single point with band energies, 5 runs (16 atoms, 100 k-points, spin-polarised): from 64 s (bands at 62 k-points) to 1.9 min (bands at 320 k-points) on 16 vCPUs (Intel Xeon), summing to 7.4 min.", "BoltzTraP2, band interpolation and Boltzmann transport (16 atoms, 4 bands, 589 irreducible k-points): 5 s on 4 vCPUs (Intel Xeon).", "Together these used 2.0 vCPU-hours."]}}